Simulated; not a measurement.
{"material": "amorphous Al₀.₈Ta₀.₂O₁.₇ on Ge", "family": "amorphous insulators on silicon, germanium and other cubic channels", "design": {"channel": "Ge", "host": "Al", "guest": "Ta", "share": 0.2, "nitrogen": 0}, "what": "one periodic stack of amorphous Al₀.₈Ta₀.₂O₁.₇ and Ge(001), with two interfaces", "formula": "Al40Ta10Ge88O101", "method": "A stack is periodic, with two abrupt interfaces on Ge(001), and has no native oxide, interlayer, hydrogen or fixed charge. The insulator has just enough extra anions to take the electrons of the faces' cut bonds. The insulator was melted and quenched between the faces by the learned potential PET-MAD, with every mass set to 25 u, under restraints that keep the channel whole, its back bonds free of anions, the anions apart and the film unpolarised. Then r²SCAN relaxed it for up to about eight steps at one k-point, with the channel's inner planes held, and lined up the two sides by the potentials at their atoms. The insulator's edges are medians over 6 cells of the glass alone, which PET-MAD quenched and r²SCAN relaxed. They are from PBE0 with 1/ε∞ of exact exchange, in one snapshot of PET-MAD's zero-point and 300 K vibrations. The channel's edges are HSE06's at r²SCAN's lattice, with the valence edge raised as spin–orbit coupling raises r²SCAN's. The code is our DFT code, but for the channel's lattice and spin–orbit shift and the glass's ε∞, which are VASP's.", "check_against_measurements": {"summary": "This method failed its check, against internal photoemission from one group on 12 channels and photoemission from seven groups on silicon. Between channels, a change in the insulator's conduction edge over the channel's valence edge was 0.68 eV off (root mean square), where 0.5 was allowed and predicting no change gives 0.70. A change of insulator was 0.69 eV off for electrons, against 0.64, and 0.87 for holes, against 0.92. Without silica, both were about twice as far off as predicting no change. Against internal photoemission, the conduction edges of insulators other than silica lay 0.5 eV too low on silicon, on average, and 0.5 eV too high on germanium. Barriers for holes were 0.7 eV too high on average, and Al₂O₃'s and HfO₂'s on silicon 0.9 to 2.3 eV too high. Nine of the alloy channels weren't compared, SiGe among them. The channel's gap, which the barrier for electrons subtracts, is unchecked, as are the density, the permittivity and the bonds.", "properties": {}}, "caveats": ["The potential feels no long-range field, and it sets where the ions near the interface end up, and so the interface's dipole. Melting eight pairs again in r²SCAN moved their mean barriers by up to 0.7 eV, and the standard errors leave that out.", "A stack has a gap if r²SCAN gives it over 0.3 eV at its one k-point. The others are averaged in, and the mean is unsound if they are the majority.", "By our own rule, a cell is partly crystallised if its cations' strongest Bragg peak is over half a perfect crystal's. Glassy ones have 0.15 to 0.4 of it, and some lie between.", "The hybrid's gaps of these glasses can miss those of real films by about 2 eV either way. Silica's is 9.9 eV against a measured 8.9 (Afanas'ev and Stesmans, 2000)."], "against_photoemission": "This very pair wasn't compared. In the check's Al₂O₃ on Ge, the insulator's conduction edge over the channel's valence edge is 0.58 eV above one group's measured value, and the barrier for holes is 0.48 eV above what follows from that group's gap of the insulator. This design may miss by another amount.", "this_stack": {"electron_barrier_ev": 2.722, "hole_barrier_ev": 3.751, "r2scan_gap_at_one_k_point_ev": 0.497}, "mean_of_all_stacks": {"electron_barrier_ev": 2.494, "hole_barrier_ev": 3.984, "percent_with_a_gap": 100.0}, "partly_crystallised": false, "strongest_bragg_peak_of_the_cations": 0.138, "mean_atom_of_the_channel_faces": {"bonds_to_insulator_anions": 2.062, "bonds_to_insulator_cations": 0.062, "bonds_along_the_face": 0.0, "share_with_under_four_bonds": 0.0}, "largest_force_left_ev_angstrom": 0.026, "quench_ps": 13.8, "structure_from_learned_potential": {"lattice_angstrom": [[11.361, 0.0, 0.0], [0.0, 11.361, 0.0], [0.0, 0.0, 31.482]], "sites_fractional": [["Ge", 0.0171, 0.9784, 0.4485], ["Ge", 0.2807, 0.284, 0.4581], ["Ge", 0.0188, 0.5112, 0.452], ["Ge", 0.2161, 0.7257, 0.4537], ["Ge", 0.4945, 0.0202, 0.4507], ["Ge", 0.7289, 0.2233, 0.4458], ["Ge", 0.487, 0.4968, 0.4515], ["Ge", 0.7892, 0.7751, 0.4611], ["Ge", 0.1339, 0.3761, 0.4084], ["Ge", 0.3678, 0.1372, 0.4058], ["Ge", 0.125, 0.8572, 0.4003], ["Ge", 0.3688, 0.6282, 0.4082], ["Ge", 0.623, 0.3801, 0.4064], ["Ge", 0.8847, 0.1154, 0.4075], ["Ge", 0.6292, 0.875, 0.4142], ["Ge", 0.8785, 0.6293, 0.4095], ["Ge", 0.004, 0.2512, 0.3635], ["Ge", 0.2492, 0.9997, 0.3618], ["Ge", 0.9937, 0.743, 0.3585], ["Ge", 0.2511, 0.5015, 0.3614], ["Ge", 0.5002, 0.2524, 0.3607], ["Ge", 0.7494, 0.9963, 0.3632], ["Ge", 0.5024, 0.7521, 0.365], ["Ge", 0.7531, 0.5037, 0.3632], ["Ge", 0.125, 0.125, 0.3158], ["Ge", 0.375, 0.375, 0.3158], ["Ge", 0.125, 0.625, 0.3158], ["Ge", 0.375, 0.875, 0.3158], ["Ge", 0.625, 0.125, 0.3158], ["Ge", 0.875, 0.375, 0.3158], ["Ge", 0.625, 0.625, 0.3158], ["Ge", 0.875, 0.875, 0.3158], ["Ge", 0.0, 0.0, 0.2706], ["Ge", 0.25, 0.25, 0.2706], ["Ge", 0.0, 0.5, 0.2706], ["Ge", 0.25, 0.75, 0.2706], ["Ge", 0.5, 0.0, 0.2706], ["Ge", 0.75, 0.25, 0.2706], ["Ge", 0.5, 0.5, 0.2706], ["Ge", 0.75, 0.75, 0.2706], ["Ge", 0.125, 0.375, 0.2255], ["Ge", 0.375, 0.125, 0.2255], ["Ge", 0.125, 0.875, 0.2255], ["Ge", 0.375, 0.625, 0.2255], ["Ge", 0.625, 0.375, 0.2255], ["Ge", 0.875, 0.125, 0.2255], ["Ge", 0.625, 0.875, 0.2255], ["Ge", 0.875, 0.625, 0.2255], ["Ge", 0.0, 0.25, 0.1804], ["Ge", 0.25, 0.0, 0.1804], ["Ge", 0.0, 0.75, 0.1804], ["Ge", 0.25, 0.5, 0.1804], ["Ge", 0.5, 0.25, 0.1804], ["Ge", 0.75, 0.0, 0.1804], ["Ge", 0.5, 0.75, 0.1804], ["Ge", 0.75, 0.5, 0.1804], ["Ge", 0.125, 0.125, 0.1353], ["Ge", 0.375, 0.375, 0.1353], ["Ge", 0.125, 0.625, 0.1353], ["Ge", 0.375, 0.875, 0.1353], ["Ge", 0.625, 0.125, 0.1353], ["Ge", 0.875, 0.375, 0.1353], ["Ge", 0.625, 0.625, 0.1353], ["Ge", 0.875, 0.875, 0.1353], ["Ge", 0.999, 0.0065, 0.0883], ["Ge", 0.2482, 0.2505, 0.0896], ["Ge", 0.997, 0.4989, 0.0904], ["Ge", 0.2507, 0.752, 0.0912], ["Ge", 0.5069, 0.9963, 0.0911], ["Ge", 0.7472, 0.256, 0.0929], ["Ge", 0.504, 0.4988, 0.0884], ["Ge", 0.7501, 0.7497, 0.0887], ["Ge", 0.1216, 0.3777, 0.0449], ["Ge", 0.3856, 0.1286, 0.0496], ["Ge", 0.1323, 0.8822, 0.0462], ["Ge", 0.376, 0.6294, 0.0463], ["Ge", 0.6499, 0.3886, 0.0446], ["Ge", 0.8708, 0.1423, 0.0465], ["Ge", 0.6398, 0.8856, 0.0429], ["Ge", 0.8732, 0.6212, 0.0446], ["Ge", 0.9761, 0.28, 0.9979], ["Ge", 0.2901, 0.9825, 0.0053], ["Ge", 0.0107, 0.7455, 0.0067], ["Ge", 0.2185, 0.5316, 0.0052], ["Ge", 0.5288, 0.2409, 0.0102], ["Ge", 0.7405, 0.0436, 0.9965], ["Ge", 0.4965, 0.769, 0.0042], ["Ge", 0.7817, 0.5012, 0.982], ["O", 0.8728, 0.3357, 0.5783], ["O", 0.1171, 0.1354, 0.8856], ["O", 0.1419, 0.7629, 0.6458], ["Al", 0.609, 0.8335, 0.6998], ["Al", 0.7375, 0.4131, 0.5929], ["O", 0.1904, 0.3721, 0.7199], ["Al", 0.4436, 0.5757, 0.8538], ["O", 0.3718, 0.3028, 0.7676], ["O", 0.7888, 0.5314, 0.6245], ["O", 0.3093, 0.5509, 0.6485], ["Al", 0.7437, 0.9276, 0.7799], ["Ta", 0.9871, 0.8347, 0.6263], ["Al", 0.4323, 0.0243, 0.665], ["O", 0.4043, 0.0002, 0.4945], ["O", 0.7283, 0.4602, 0.539], ["O", 0.8773, 0.8739, 0.7993], ["Al", 0.5089, 0.3989, 0.9346], ["O", 0.95, 0.6127, 0.8017], ["O", 0.2877, 0.7403, 0.9283], ["O", 0.6326, 0.8837, 0.8165], ["O", 0.2249, 0.694, 0.7311], ["O", 0.5097, 0.1601, 0.65], ["O", 0.9755, 0.9565, 0.882], ["O", 0.7999, 0.6135, 0.7214], ["Ta", 0.1332, 0.0269, 0.8332], ["O", 0.9986, 0.4042, 0.6491], ["O", 0.9762, 0.0556, 0.5457], ["O", 0.9409, 0.814, 0.964], ["O", 0.1206, 0.2451, 0.5825], ["O", 0.3956, 0.3844, 0.4724], ["O", 0.3704, 0.54, 0.7338], ["O", 0.8263, 0.0495, 0.9482], ["O", 0.8987, 0.9262, 0.663], ["O", 0.2582, 0.4839, 0.9551], ["O", 0.0557, 0.2878, 0.7817], ["O", 0.0374, 0.5277, 0.7206], ["Al", 0.9383, 0.6214, 0.7483], ["O", 0.519, 0.7323, 0.7276], ["Al", 0.8457, 0.3661, 0.5226], ["O", 0.0427, 0.4626, 0.8718], ["O", 0.5292, 0.3324, 0.887], ["O", 0.5468, 0.1977, 0.8157], ["O", 0.9572, 0.2421, 0.7104], ["O", 0.2449, 0.472, 0.5633], ["O", 0.6296, 0.3283, 0.6182], ["O", 0.615, 0.1221, 0.4685], ["O", 0.9145, 0.8794, 0.4806], ["Al", 0.2514, 0.3117, 0.5593], ["Al", 0.4251, 0.2334, 0.7197], ["O", 0.3713, 0.1714, 0.8855], ["Al", 0.9913, 0.2863, 0.6107], ["O", 0.8943, 0.2351, 0.8894], ["O", 0.0886, 0.8743, 0.812], ["O", 0.2516, 0.9597, 0.8744], ["O", 0.8967, 0.3915, 0.9596], ["Al", 0.6805, 0.5132, 0.7145], ["Al", 0.913, 0.09, 0.6787], ["O", 0.6215, 0.1376, 0.9825], ["Al", 0.2553, 0.966, 0.5048], ["O", 0.2905, 0.7414, 0.583], ["O", 0.9524, 0.4306, 0.4928], ["O", 0.5623, 0.7217, 0.9581], ["Al", 0.2711, 0.0051, 0.7434], ["Al", 0.6769, 0.1153, 0.523], ["O", 0.9344, 0.7165, 0.8775], ["O", 0.461, 0.357, 0.6897], ["Al", 0.9588, 0.8397, 0.8439], ["Al", 0.929, 0.5715, 0.8525], ["O", 0.7751, 0.6307, 0.9445], ["O", 0.4742, 0.8943, 0.8949], ["O", 0.8211, 0.4889, 0.8775], ["Al", 0.4318, 0.5028, 0.679], ["Ta", 0.9532, 0.1011, 0.9136], ["Al", 0.1885, 0.8118, 0.6964], ["Al", 0.5054, 0.2294, 0.5978], ["O", 0.5983, 0.4779, 0.7578], ["O", 0.2514, 0.3187, 0.8359], ["O", 0.4608, 0.5423, 0.9153], ["O", 0.584, 0.172, 0.5577], ["O", 0.1929, 0.4893, 0.7899], ["Al", 0.2555, 0.097, 0.9048], ["O", 0.3692, 0.283, 0.5905], ["O", 0.219, 0.9956, 0.5592], ["Al", 0.998, 0.9026, 0.7576], ["Al", 0.6619, 0.6337, 0.6308], ["O", 0.5768, 0.5588, 0.6711], ["O", 0.9203, 0.6963, 0.654], ["O", 0.1058, 0.6317, 0.9887], ["Al", 0.9154, 0.3865, 0.8979], ["Ta", 0.4308, 0.277, 0.845], ["O", 0.3455, 0.1035, 0.7089], ["O", 0.1405, 0.0322, 0.475], ["Al", 0.4569, 0.4422, 0.7672], ["O", 0.9248, 0.8317, 0.573], ["O", 0.4427, 0.3164, 0.9733], ["Ta", 0.3851, 0.7274, 0.7588], ["O", 0.7412, 0.9824, 0.5284], ["Al", 0.8271, 0.7639, 0.6965], ["O", 0.7963, 0.2889, 0.7819], ["Al", 0.6168, 0.6088, 0.9268], ["Ta", 0.2233, 0.5934, 0.5998], ["Al", 0.2086, 0.3276, 0.7777], ["O", 0.3995, 0.8822, 0.9848], ["O", 0.2624, 0.0101, 0.9502], ["O", 0.4214, 0.6845, 0.8137], ["O", 0.2845, 0.5564, 0.8686], ["O", 0.7391, 0.8423, 0.902], ["Ta", 0.6495, 0.2492, 0.6754], ["O", 0.6432, 0.4672, 0.9523], ["Ta", 0.9244, 0.1911, 0.7693], ["Al", 0.3053, 0.5941, 0.9216], ["O", 0.2344, 0.2506, 0.5084], ["Al", 0.0398, 0.373, 0.7033], ["O", 0.9816, 0.1448, 0.6319], ["O", 0.0335, 0.1741, 0.9613], ["O", 0.2285, 0.0851, 0.7901], ["O", 0.539, 0.9593, 0.6933], ["Al", 0.3312, 0.8793, 0.9174], ["O", 0.107, 0.9632, 0.6209], ["O", 0.6962, 0.7597, 0.661], ["O", 0.7652, 0.1397, 0.6732], ["O", 0.7767, 0.239, 0.5009], ["O", 0.5465, 0.576, 0.4925], ["O", 0.7336, 0.379, 0.6941], ["O", 0.7549, 0.0786, 0.7809], ["O", 0.1392, 0.9281, 0.7291], ["O", 0.9652, 0.7696, 0.7297], ["Al", 0.6646, 0.2015, 0.7799], ["O", 0.4015, 0.9816, 0.6112], ["O", 0.9905, 0.092, 0.8145], ["O", 0.2465, 0.8126, 0.4972], ["O", 0.58, 0.2072, 0.7318], ["Al", 0.6555, 0.6012, 0.5299], ["O", 0.4528, 0.4476, 0.8235], ["O", 0.9406, 0.0386, 0.734], ["Al", 0.1975, 0.5322, 0.7357], ["Al", 0.8539, 0.7543, 0.9244], ["O", 0.7557, 0.7045, 0.5081], ["O", 0.1178, 0.6161, 0.4751], ["Al", 0.8838, 0.9411, 0.5347], ["O", 0.3047, 0.8934, 0.6718], ["O", 0.0594, 0.587, 0.6011], ["Al", 0.0844, 0.0852, 0.5816], ["Ta", 0.6038, 0.8277, 0.8699], ["O", 0.5885, 0.6594, 0.8717], ["O", 0.6078, 0.6303, 0.5808], ["Al", 0.1834, 0.4594, 0.8452], ["Al", 0.9419, 0.5495, 0.635], ["O", 0.3519, 0.8848, 0.7634], ["Ta", 0.2669, 0.8934, 0.6082], ["O", 0.736, 0.8543, 0.7314]]}, "structure_after_r2scan": {"lattice_angstrom": [[11.361, 0.0, 0.0], [0.0, 11.361, 0.0], [0.0, 0.0, 31.482]], "sites_fractional": [["Ge", 0.0113, 0.9757, 0.4461], ["Ge", 0.2765, 0.2796, 0.4544], ["Ge", 0.0154, 0.5097, 0.4493], ["Ge", 0.2136, 0.7237, 0.4505], ["Ge", 0.4935, 0.0181, 0.4478], ["Ge", 0.727, 0.2213, 0.4443], ["Ge", 0.4848, 0.4903, 0.4494], ["Ge", 0.785, 0.7704, 0.4582], ["Ge", 0.1311, 0.375, 0.407], ["Ge", 0.3673, 0.1346, 0.4041], ["Ge", 0.1217, 0.8565, 0.3986], ["Ge", 0.3688, 0.6254, 0.4076], ["Ge", 0.6231, 0.3781, 0.4056], ["Ge", 0.8817, 0.1154, 0.4068], ["Ge", 0.6272, 0.8728, 0.4134], ["Ge", 0.8763, 0.628, 0.4079], ["Ge", 0.0024, 0.2501, 0.3622], ["Ge", 0.248, 0.9985, 0.3605], ["Ge", 0.992, 0.7411, 0.357], ["Ge", 0.2501, 0.5006, 0.3605], ["Ge", 0.4997, 0.2514, 0.3597], ["Ge", 0.7479, 0.995, 0.3625], ["Ge", 0.5011, 0.7501, 0.3638], ["Ge", 0.7517, 0.5018, 0.3617], ["Ge", 0.125, 0.125, 0.3158], ["Ge", 0.375, 0.375, 0.3158], ["Ge", 0.125, 0.625, 0.3158], ["Ge", 0.375, 0.875, 0.3158], ["Ge", 0.625, 0.125, 0.3158], ["Ge", 0.875, 0.375, 0.3158], ["Ge", 0.625, 0.625, 0.3158], ["Ge", 0.875, 0.875, 0.3158], ["Ge", 0.0, 0.0, 0.2706], ["Ge", 0.25, 0.25, 0.2706], ["Ge", 0.0, 0.5, 0.2706], ["Ge", 0.25, 0.75, 0.2706], ["Ge", 0.5, 0.0, 0.2706], ["Ge", 0.75, 0.25, 0.2706], ["Ge", 0.5, 0.5, 0.2706], ["Ge", 0.75, 0.75, 0.2706], ["Ge", 0.125, 0.375, 0.2255], ["Ge", 0.375, 0.125, 0.2255], ["Ge", 0.125, 0.875, 0.2255], ["Ge", 0.375, 0.625, 0.2255], ["Ge", 0.625, 0.375, 0.2255], ["Ge", 0.875, 0.125, 0.2255], ["Ge", 0.625, 0.875, 0.2255], ["Ge", 0.875, 0.625, 0.2255], ["Ge", 0.0, 0.25, 0.1804], ["Ge", 0.25, 0.0, 0.1804], ["Ge", 0.0, 0.75, 0.1804], ["Ge", 0.25, 0.5, 0.1804], ["Ge", 0.5, 0.25, 0.1804], ["Ge", 0.75, 0.0, 0.1804], ["Ge", 0.5, 0.75, 0.1804], ["Ge", 0.75, 0.5, 0.1804], ["Ge", 0.125, 0.125, 0.1353], ["Ge", 0.375, 0.375, 0.1353], ["Ge", 0.125, 0.625, 0.1353], ["Ge", 0.375, 0.875, 0.1353], ["Ge", 0.625, 0.125, 0.1353], ["Ge", 0.875, 0.375, 0.1353], ["Ge", 0.625, 0.625, 0.1353], ["Ge", 0.875, 0.875, 0.1353], ["Ge", 0.0003, 0.0054, 0.0885], ["Ge", 0.2474, 0.2497, 0.0897], ["Ge", 0.9954, 0.4994, 0.0902], ["Ge", 0.2498, 0.7523, 0.0907], ["Ge", 0.5064, 0.9959, 0.0908], ["Ge", 0.7463, 0.2566, 0.0923], ["Ge", 0.5023, 0.4998, 0.0882], ["Ge", 0.7497, 0.7491, 0.0885], ["Ge", 0.1196, 0.3767, 0.0443], ["Ge", 0.3831, 0.1263, 0.0488], ["Ge", 0.1288, 0.8796, 0.0445], ["Ge", 0.3723, 0.6274, 0.0447], ["Ge", 0.6418, 0.3843, 0.043], ["Ge", 0.8694, 0.1393, 0.0463], ["Ge", 0.6361, 0.8819, 0.0414], ["Ge", 0.8709, 0.6199, 0.0433], ["Ge", 0.9729, 0.2777, 0.9978], ["Ge", 0.2877, 0.9798, 0.005], ["Ge", 0.0095, 0.7409, 0.005], ["Ge", 0.2142, 0.5292, 0.0038], ["Ge", 0.5241, 0.2356, 0.0079], ["Ge", 0.7377, 0.0423, 0.9966], ["Ge", 0.4916, 0.766, 0.0024], ["Ge", 0.7719, 0.4946, 0.9825], ["O", 0.8715, 0.3288, 0.5768], ["O", 0.1109, 0.1312, 0.885], ["O", 0.1368, 0.7557, 0.6428], ["Al", 0.6044, 0.825, 0.697], ["Al", 0.7345, 0.4037, 0.5913], ["O", 0.1914, 0.3685, 0.7159], ["Al", 0.4369, 0.5697, 0.8518], ["O", 0.3666, 0.2954, 0.7652], ["O", 0.7857, 0.5203, 0.6239], ["O", 0.3078, 0.5442, 0.6461], ["Al", 0.7367, 0.9172, 0.7783], ["Ta", 0.98, 0.825, 0.6241], ["Al", 0.422, 0.0132, 0.662], ["O", 0.3996, 0.9997, 0.4906], ["O", 0.7264, 0.4533, 0.5376], ["O", 0.8714, 0.8679, 0.7978], ["Al", 0.5049, 0.3899, 0.931], ["O", 0.9409, 0.6021, 0.8003], ["O", 0.2863, 0.7344, 0.9248], ["O", 0.6269, 0.8751, 0.8155], ["O", 0.2217, 0.6858, 0.7266], ["O", 0.4986, 0.1515, 0.6472], ["O", 0.9711, 0.9566, 0.8789], ["O", 0.7949, 0.6007, 0.7191], ["Ta", 0.1282, 0.0199, 0.8334], ["O", 0.9934, 0.3905, 0.6505], ["O", 0.9705, 0.0459, 0.5416], ["O", 0.9399, 0.8066, 0.9614], ["O", 0.1151, 0.237, 0.5802], ["O", 0.3934, 0.3765, 0.4687], ["O", 0.3679, 0.5325, 0.7318], ["O", 0.8243, 0.0435, 0.9482], ["O", 0.8936, 0.9177, 0.6606], ["O", 0.2549, 0.4782, 0.9538], ["O", 0.0478, 0.2887, 0.7695], ["O", 0.0309, 0.5178, 0.7189], ["Al", 0.932, 0.61, 0.747], ["O", 0.5131, 0.7235, 0.7239], ["Al", 0.8451, 0.3611, 0.5212], ["O", 0.0365, 0.4563, 0.8698], ["O", 0.524, 0.3238, 0.883], ["O", 0.54, 0.1897, 0.8125], ["O", 0.9471, 0.2235, 0.7055], ["O", 0.2403, 0.4649, 0.5609], ["O", 0.6241, 0.3171, 0.615], ["O", 0.6129, 0.1206, 0.4659], ["O", 0.9107, 0.8717, 0.4772], ["Al", 0.2441, 0.3043, 0.5558], ["Al", 0.4178, 0.2246, 0.7169], ["O", 0.3621, 0.1654, 0.8814], ["Al", 0.9884, 0.2787, 0.6103], ["O", 0.8863, 0.2315, 0.8892], ["O", 0.0806, 0.8703, 0.8106], ["O", 0.2446, 0.9547, 0.8746], ["O", 0.8921, 0.3876, 0.9596], ["Al", 0.6764, 0.4994, 0.712], ["Al", 0.9061, 0.0807, 0.6756], ["O", 0.6198, 0.1341, 0.9805], ["Al", 0.2511, 0.9642, 0.5014], ["O", 0.2827, 0.7335, 0.5793], ["O", 0.9462, 0.4273, 0.4892], ["O", 0.5508, 0.7152, 0.9554], ["Al", 0.2644, 0.9965, 0.7423], ["Al", 0.6757, 0.1082, 0.5203], ["O", 0.9268, 0.7114, 0.876], ["O", 0.4539, 0.3477, 0.6869], ["Al", 0.9506, 0.8361, 0.8433], ["Al", 0.9223, 0.5656, 0.8516], ["O", 0.7664, 0.6262, 0.945], ["O", 0.4696, 0.8944, 0.894], ["O", 0.8156, 0.4844, 0.8775], ["Al", 0.4277, 0.494, 0.6771], ["Ta", 0.9484, 0.0991, 0.9133], ["Al", 0.1859, 0.806, 0.693], ["Al", 0.5, 0.2182, 0.5946], ["O", 0.5945, 0.4643, 0.7552], ["O", 0.2408, 0.3131, 0.8321], ["O", 0.4546, 0.533, 0.9119], ["O", 0.5821, 0.1563, 0.5563], ["O", 0.1871, 0.4853, 0.7867], ["Al", 0.2495, 0.0937, 0.9044], ["O", 0.3658, 0.2726, 0.5844], ["O", 0.2122, 0.9906, 0.5557], ["Al", 0.9928, 0.8915, 0.756], ["Al", 0.6596, 0.6234, 0.6291], ["O", 0.5737, 0.5478, 0.6689], ["O", 0.9162, 0.6864, 0.6525], ["O", 0.1042, 0.629, 0.9853], ["Al", 0.9098, 0.3827, 0.8983], ["Ta", 0.4237, 0.2701, 0.8414], ["O", 0.338, 0.0942, 0.7071], ["O", 0.1375, 0.0295, 0.471], ["Al", 0.4526, 0.4339, 0.7651], ["O", 0.9177, 0.8228, 0.5707], ["O", 0.4395, 0.3036, 0.9686], ["Ta", 0.3809, 0.7168, 0.7559], ["O", 0.7365, 0.9728, 0.5226], ["Al", 0.8218, 0.7522, 0.6951], ["O", 0.7892, 0.2784, 0.7776], ["Al", 0.6102, 0.602, 0.9253], ["Ta", 0.2185, 0.5847, 0.598], ["Al", 0.2032, 0.3247, 0.7742], ["O", 0.3924, 0.8774, 0.9816], ["O", 0.2581, 0.0098, 0.95], ["O", 0.4174, 0.6771, 0.8112], ["O", 0.2771, 0.5508, 0.8662], ["O", 0.7346, 0.8364, 0.9008], ["Ta", 0.6421, 0.236, 0.6722], ["O", 0.6367, 0.4595, 0.9496], ["Ta", 0.915, 0.1774, 0.7654], ["Al", 0.2997, 0.5874, 0.9196], ["O", 0.2243, 0.2488, 0.5044], ["Al", 0.0348, 0.3561, 0.7067], ["O", 0.9747, 0.1334, 0.6279], ["O", 0.0298, 0.1744, 0.96], ["O", 0.2244, 0.0732, 0.7895], ["O", 0.5334, 0.9488, 0.6881], ["Al", 0.33, 0.876, 0.919], ["O", 0.0994, 0.9533, 0.6169], ["O", 0.693, 0.7498, 0.659], ["O", 0.7564, 0.1252, 0.6693], ["O", 0.7746, 0.2335, 0.4995], ["O", 0.543, 0.5681, 0.4911], ["O", 0.727, 0.3646, 0.6913], ["O", 0.7476, 0.069, 0.7774], ["O", 0.1335, 0.9181, 0.727], ["O", 0.9573, 0.7587, 0.7288], ["Al", 0.6571, 0.1924, 0.7766], ["O", 0.395, 0.974, 0.6071], ["O", 0.9911, 0.0984, 0.8122], ["O", 0.2447, 0.8111, 0.4937], ["O", 0.5721, 0.1951, 0.7286], ["Al", 0.6532, 0.5938, 0.528], ["O", 0.4447, 0.4416, 0.8211], ["O", 0.933, 0.0249, 0.732], ["Al", 0.1919, 0.5257, 0.732], ["Al", 0.8473, 0.747, 0.9239], ["O", 0.7517, 0.6962, 0.5044], ["O", 0.1159, 0.6139, 0.4716], ["Al", 0.878, 0.9311, 0.5317], ["O", 0.2977, 0.8899, 0.6676], ["O", 0.0553, 0.5709, 0.6015], ["Al", 0.0742, 0.0778, 0.5792], ["Ta", 0.5976, 0.823, 0.8696], ["O", 0.5824, 0.6551, 0.8702], ["O", 0.6069, 0.6236, 0.579], ["Al", 0.1762, 0.455, 0.8422], ["Al", 0.9391, 0.5362, 0.6366], ["O", 0.3468, 0.8744, 0.7592], ["Ta", 0.2603, 0.8865, 0.6037], ["O", 0.7292, 0.8433, 0.7297]]}, "definitions": "The barrier for holes is the channel's valence edge less the insulator's, and that for electrons is the insulator's conduction edge less the channel's. By our own rule, the glass's valence edge passes over one filled level for every 20 anions, which in oxides usually puts it 0.2 to 0.7 eV under the highest, and with nitrogen can put it further. Its conduction edge passes over up to as many empty levels that are spread over fewer than ten atoms.", "run_times": ["r²SCAN and HSE06 on the channel's crystal in our DFT code (8 atoms): 44 s on 16 vCPUs (Intel Xeon).", "melt, quench and vibrations of the glass with PET-MAD, 6 runs (119 atoms): 1,177 to 2,408 s each on 4 vCPUs (AMD EPYC, Intel Xeon).", "r²SCAN relaxation of the glass in our DFT code, 6 runs (119 atoms): 113 to 443 s each on 16 vCPUs (AMD EPYC, Intel Xeon).", "levels of the glass in our DFT code, once with HSE06 and twice with dielectric-dependent PBE0, 6 runs (119 atoms): 193 to 352 s each on 16 vCPUs (AMD EPYC, Intel Xeon).", "melt and quench of the insulator on the channel with PET-MAD, 10 runs (239 atoms): 634 to 2,091 s each on 16 vCPUs (AMD EPYC, Intel Xeon).", "r²SCAN relaxation of the stack in our DFT code, 10 runs (239 atoms): 152 to 1,148 s each on 16 vCPUs (AMD EPYC, Intel Xeon)."]}